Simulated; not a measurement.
{"formula": "MgPd2In2", "space_group": "P-3m1", "property": "plasma frequency and Fermi velocity", "method": {"name": "r²SCAN", "program": "The DFT code and BoltzTraP2 26.3.1", "known_error": "In our tests on 28 metals, its plasma frequencies missed the measured ones by 13% in the median and were mostly too high, most of all in the magnets Fe and FeSn, at 1.7 and 2.6 times the measured."}, "notes": ["BoltzTraP2 interpolated the bands from 231 irreducible k-points. The sums over the Fermi surface are at 300 K, without spin–orbit coupling. The plasma frequency is Drude's, unscreened. All electrons are taken to have one mean free path λ, which isn't calculated. Correlations that make electrons heavier are left out."], "values": {"plasma_frequency_eV": 6.57, "rms_fermi_velocity_1e5_m_per_s": 10.0, "resistivity_times_mean_free_path_1e-16_ohm_m2": 11.7, "lowest_plasma_frequency_eV": 6.5, "highest_plasma_frequency_eV": 6.72, "resistivity_times_mean_free_path_along_best_axis_1e-16_ohm_m2": 11.4, "resistivity_times_mean_free_path_along_worst_axis_1e-16_ohm_m2": 11.8}, "structure": {"cell": {"a": 4.505, "c": 5.493}, "sites": [["Mg", "1a", 0, 0, 0], ["Pd", "2d", "1/3", "2/3", 0.1504], ["In", "2d", "1/3", "2/3", 0.6508]], "relaxed_in": "r²SCAN", "starting_structure": "a calculated one from the Alexandria database"}, "ground_state": {"method": "r²SCAN", "program": "dft", "energy_above_hull_meV_per_atom": 0, "magnetic_order": "none"}, "notes_on_the_results": {"notes": ["The plasma frequency is 6.50 eV in the ab plane and 6.72 along c, with a root mean square of 6.57. On their own k-mesh, these sums have 0.32 states per eV and atom at the Fermi level.", "The resistivity times λ is 11.8 × 10⁻¹⁶ Ω m² in the ab plane and 11.4 along c, with a harmonic mean of 11.7."]}, "run_times": {"this_property": ["r²SCAN single point with band energies, 3 runs (5 atoms, 525 k-points): from 13 s (bands at 102 k-points) to 21 s (bands at 231 k-points) on 4 vCPUs (AMD EPYC), summing to 53 s.", "BoltzTraP2, band interpolation and Boltzmann transport, 2 runs (5 atoms, 4 bands): 9 s (231 irreducible k-points) and 10 s (102 irreducible k-points) on 4 vCPUs (AMD EPYC).", "Together these used 4.8 vCPU-minutes."]}}